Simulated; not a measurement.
{"material": "amorphous SiO₂/largely crystalline HfO₂ with an oxide layer of 50% Dy and 50% Hg", "family": "dipole layers between amorphous silica and largely crystalline hafnia", "design": {"dopant": "Hg", "codopant": "Dy", "share": 50}, "added_cations_1e14_per_cm2": {"Dy": 3.63, "Hg": 3.63}, "method": "Learned potentials made this structure. NEP89 quenched the two films, and PET-MAD relaxed them, and then, with every mass set to 25 u, melted the middle of the stack at 5000 K, held it at 3200 K for 4.5 ps, cooled it to 1400 K in 9 ps and then to 100 K, and relaxed it. r²SCAN in our DFT code at 500 eV (PAW, Γ point, dipole correction) then relaxed it for up to 12 steps, towards 0.12 eV/Å. Atoms tagged 0 stayed where the potentials put them, and those tagged 2 moved as one body. The undoped stacks' and crystalline oxides' values were calculated beforehand in our DFT code, with the same PAW files. A threshold shift is the vacuum step of a blank, which is the same stack with a layer of HfO₂, less this stack's. The learned potential is poor for open 4f shells, so it melted Y in place of Dy, and only the DFT relaxation tells the two apart. There Dy is trivalent, with its 4f electrons held in the core, so their levels are left out of the gap.", "check_against_measurements": "This method missed its check: for six elements, differences between mean shifts were 0.32 V off, where 0.25 was allowed and predicting no change gives 0.44. That supports a large change's direction, and not its size. The other quantities are unchecked. Measured with Dy alone, in other stacks: about −0.25 V from a 1 nm cap, of which an unknown share reached the interface (Van Elshocht et al., Journal of Vacuum Science and Technology B 27, 209, 2009). No measured shift was compared for Hg.", "limits": "There is no silicon channel, gate metal or fixed charge, and the layer was put at the interface by hand. The potentials have no explicit long-range electrostatics. PET-MAD's energies favour large dipoles more than r²SCAN's do, so it probably exaggerates differences between layers. The slab's free faces can set its gap. The melt's height is fixed by an assumed volume for each oxide, which the added thickness mostly repeats.", "note": "This is one small glass. Its step scatters from glass to glass by 0.6 to 1.2 V, depending on the layer, so only the mean of many is a prediction. A state's shares are as our DFT code divides it among the atoms, and another division would give other shares.", "caution": "Some of these results are doubtful; see the notes after them.", "zero_of_the_shifts": "The blank only adds HfO₂ to HfO₂, which should shift nothing, yet its vacuum step lies 0.26 ± 0.05 V from that of the stack with no layer, for an unknown cause. So the zero of these shifts is unsure by about that much, and those from the blank were mostly more negative than the measured ones.", "r2SCAN": {"vacuum_step_hafnia_less_silica_eV": -0.744, "slab_gap_eV": 1.54, "highest_filled_state_shares": {"Si": 0.0, "O": 0.86, "Hf": 0.01, "Hg": 0.11, "Dy": 0.02}, "lowest_empty_state_shares": {"Si": 0.02, "O": 0.48, "Hf": 0.02, "Hg": 0.47, "Dy": 0.01}, "threshold_shift_V": -0.736, "largest_force_left_eV_per_angstrom": 0.413, "dopants": {"Dy": {"effective_coordination_number": 5.06, "oxygen_bond_angstrom": 2.259, "share_of_its_oxygens_on_Si": 0.63, "share_of_its_oxygens_on_Hf": 0.32}, "Hg": {"effective_coordination_number": 3.11, "oxygen_bond_angstrom": 2.191, "share_of_its_oxygens_on_Si": 0.45, "share_of_its_oxygens_on_Hf": 0.36}}, "Si_O_Si_bridges": 42, "oxygens_on_one_Si": 12, "O_O_bonds": 0}, "structure_from_the_learned_potentials": {"cell_angstrom": [10.5, 10.5, 29.0], "elements": "Si O Si O O O O O O Si O O Si O O O Si O O O Si O O O Si O O O O O Si O Si Si Si Si Si Si O O O O O Si Si O O O Si O O Si O Si Si O O Si O Si O O O O Si O O O O O Si O O Hf O O O O O O O O Hf Hf O Hf O O Hf O O O O O O O O O Hf Hf Hf Hf Hf Hf Hf O Hf O O O O O Hf Hf Hf Hf O O O Hf O O O Hf O O O Hf O O O O O Hf Hf O O O O Hf O Hf O O Hg O Hg Dy O O O O O O Dy O Hg Dy O Hg Dy O", "tags": "001010011000010001111111000001010000111000110110110101100110010001101110211221221112112121212112221212111221111211212211222211222212122112121221111111111111111111", "positions_angstrom": [[4.132, 8.754, 5.864], [2.688, 8.373, 5.163], [7.207, 8.025, 11.2], [7.721, 10.191, 6.226], [8.098, 7.385, 12.396], [3.812, 10.216, 6.472], [1.936, 1.716, 5.983], [3.708, 3.172, 10.003], [1.93, 0.128, 13.426], [5.612, 3.394, 6.576], [0.353, 2.418, 8.073], [10.269, 0.332, 6.579], [8.254, 7.881, 8.4], [9.391, 2.826, 10.294], [8.756, 3.938, 7.835], [3.432, 5.638, 8.283], [9.342, 2.672, 8.666], [2.435, 0.841, 10.872], [5.737, 6.534, 18.115], [8.105, 2.562, 12.645], [2.372, 10.112, 11.967], [6.434, 3.142, 10.75], [1.429, 1.167, 15.949], [2.995, 6.994, 12.011], [0.407, 1.832, 6.534], [3.043, 1.366, 8.252], [9.001, 9.326, 8.383], [4.945, 4.82, 6.153], [0.233, 7.231, 5.484], [8.915, 4.955, 11.79], [9.237, 6.753, 5.922], [3.627, 7.856, 9.669], [8.638, 3.799, 6.208], [2.546, 6.866, 8.908], [3.883, 5.871, 6.728], [1.753, 7.31, 6.01], [9.212, 6.244, 12.713], [9.335, 3.382, 11.883], [5.022, 1.206, 9.886], [9.83, 2.774, 5.707], [2.514, 5.866, 5.832], [5.71, 3.415, 8.181], [1.382, 6.604, 10.013], [1.446, 7.308, 11.502], [7.04, 8.724, 6.006], [6.574, 3.42, 14.906], [8.816, 1.836, 15.071], [8.46, 1.379, 8.188], [5.326, 2.937, 9.681], [0.09, 3.203, 12.853], [4.424, 7.41, 6.752], [1.716, 10.305, 15.062], [5.634, 8.903, 5.202], [4.115, 7.936, 11.231], [7.462, 2.256, 14.21], [9.16, 6.843, 7.545], [8.917, 5.226, 5.495], [3.388, 1.564, 9.805], [7.868, 7.36, 9.852], [3.354, 1.25, 6.684], [6.888, 8.104, 7.528], [9.124, 6.014, 14.311], [7.098, 3.296, 5.911], [4.581, 2.198, 6.172], [8.854, 0.055, 7.338], [2.882, 6.869, 18.289], [4.982, 1.032, 16.546], [1.863, 7.658, 7.629], [7.249, 9.604, 11.152], [3.886, 9.446, 11.851], [4.304, 10.088, 16.654], [8.114, 7.74, 5.26], [9.257, 1.502, 23.783], [6.979, 1.573, 18.561], [8.229, 5.012, 20.25], [6.448, 1.499, 23.833], [9.258, 5.004, 23.781], [8.195, 8.558, 19.873], [1.518, 3.25, 22.022], [4.013, 8.5, 23.784], [6.512, 1.024, 13.761], [8.219, 6.482, 18.159], [1.682, 8.496, 18.689], [0.052, 10.249, 23.41], [0.557, 3.105, 18.042], [4.246, 3.223, 19.663], [4.008, 1.507, 23.779], [5.48, 4.916, 20.069], [7.885, 1.501, 22.31], [6.204, 10.192, 18.543], [4.049, 6.75, 21.824], [0.673, 10.185, 18.245], [9.264, 8.502, 23.784], [5.434, 1.556, 19.974], [5.728, 3.307, 18.059], [4.005, 5.004, 23.785], [6.447, 5.0, 23.835], [4.043, 3.257, 21.824], [6.946, 4.929, 18.669], [5.302, 6.751, 23.41], [6.912, 8.271, 18.103], [2.637, 5.002, 22.308], [9.7, 3.317, 19.65], [9.59, 6.762, 19.613], [4.321, 6.637, 19.687], [6.768, 3.251, 22.021], [0.055, 6.751, 23.406], [2.131, 7.124, 14.908], [8.592, 0.432, 18.041], [8.131, 1.501, 20.239], [0.225, 8.466, 20.074], [9.294, 3.25, 21.827], [1.831, 4.936, 17.885], [1.641, 1.474, 18.424], [7.885, 5.001, 22.31], [4.564, 10.153, 19.806], [9.297, 10.249, 21.826], [1.198, 5.001, 23.831], [5.284, 8.784, 16.679], [9.567, 10.296, 19.65], [1.198, 1.5, 23.837], [6.454, 8.502, 23.836], [6.771, 10.25, 22.018], [5.297, 3.251, 23.408], [8.239, 3.319, 18.276], [3.562, 4.976, 16.746], [6.773, 6.752, 22.023], [5.305, 10.249, 23.408], [1.521, 10.251, 22.022], [4.048, 10.248, 21.827], [0.396, 7.095, 17.915], [9.298, 6.752, 21.824], [0.72, 4.934, 16.201], [2.64, 8.502, 22.31], [2.634, 1.501, 22.311], [2.881, 1.464, 20.119], [2.933, 4.888, 20.048], [1.524, 6.753, 22.016], [0.239, 5.078, 19.587], [0.048, 3.25, 23.41], [2.751, 3.229, 14.553], [7.89, 8.501, 22.311], [1.204, 8.499, 23.833], [2.957, 8.587, 20.247], [2.521, 5.234, 14.286], [1.35, 8.942, 11.44], [4.34, 6.892, 15.858], [0.013, 7.135, 15.723], [3.361, 10.09, 18.085], [3.181, 9.754, 15.527], [5.439, 8.32, 19.886], [0.254, 6.749, 12.413], [0.503, 9.269, 15.278], [5.65, 7.494, 11.398], [6.63, 1.067, 11.638], [3.056, 2.964, 18.004], [8.671, 10.315, 15.748], [4.514, 3.105, 15.996], [8.261, 8.443, 16.517], [6.799, 6.092, 14.929], [0.526, 2.984, 15.019], [0.206, 1.521, 19.95]]}, "structure_after_r2SCAN": {"cell_angstrom": [10.5, 10.5, 29.0], "elements": "Si O Si O O O O O O Si O O Si O O O Si O O O Si O O O Si O O O O O Si O Si Si Si Si Si Si O O O O O Si Si O O O Si O O Si O Si Si O O Si O Si O O O O Si O O O O O Si O O Hf O O O O O O O O Hf Hf O Hf O O Hf O O O O O O O O O Hf Hf Hf Hf Hf Hf Hf O Hf O O O O O Hf Hf Hf Hf O O O Hf O O O Hf O O O Hf O O O O O Hf Hf O O O O Hf O Hf O O Hg O Hg Dy O O O O O O Dy O Hg Dy O Hg Dy O", "tags": "001010011000010001111111000001010000111000110110110101100110010001101110211221221112112121212112221212111221111211212211222211222212122112121221111111111111111111", "positions_angstrom": [[4.132, 8.754, 5.864], [2.688, 8.373, 5.163], [7.251, 8.036, 11.278], [7.721, 10.191, 6.226], [8.101, 7.183, 12.397], [3.812, 10.216, 6.472], [1.936, 1.716, 5.983], [3.726, 3.232, 9.999], [1.877, -0.037, 13.251], [5.612, 3.394, 6.576], [0.353, 2.418, 8.073], [10.269, 0.332, 6.579], [8.254, 7.881, 8.4], [9.404, 2.666, 10.273], [8.756, 3.938, 7.835], [3.432, 5.638, 8.283], [9.342, 2.672, 8.666], [2.416, 0.924, 10.812], [6.264, 5.841, 17.565], [8.284, 2.636, 12.605], [2.386, 10.109, 11.763], [6.446, 3.218, 10.778], [1.726, 0.524, 15.709], [3.035, 7.069, 11.923], [0.407, 1.832, 6.534], [3.043, 1.366, 8.252], [9.001, 9.326, 8.383], [4.945, 4.82, 6.153], [0.233, 7.231, 5.484], [9.229, 4.902, 11.469], [9.237, 6.753, 5.922], [3.658, 7.869, 9.597], [8.638, 3.799, 6.208], [2.546, 6.866, 8.908], [3.883, 5.871, 6.728], [1.753, 7.31, 6.01], [9.335, 6.125, 12.507], [9.548, 3.33, 11.77], [5.053, 1.271, 9.908], [9.83, 2.774, 5.707], [2.514, 5.866, 5.832], [5.71, 3.415, 8.181], [1.399, 6.539, 9.993], [1.496, 7.338, 11.416], [7.04, 8.724, 6.006], [7.203, 3.565, 15.08], [9.04, 1.456, 14.829], [8.46, 1.379, 8.188], [5.346, 3.004, 9.694], [0.327, 3.034, 12.658], [4.424, 7.41, 6.752], [1.826, 9.726, 14.739], [5.634, 8.903, 5.202], [4.158, 7.978, 11.146], [7.811, 2.326, 14.181], [9.16, 6.843, 7.545], [8.917, 5.226, 5.495], [3.415, 1.631, 9.78], [7.898, 7.458, 9.89], [3.354, 1.25, 6.684], [6.888, 8.104, 7.528], [9.39, 5.543, 14.001], [7.098, 3.296, 5.911], [4.581, 2.198, 6.172], [8.854, 0.055, 7.338], [3.326, 6.066, 17.82], [5.035, 0.275, 15.843], [1.863, 7.658, 7.629], [7.32, 9.623, 11.454], [3.92, 9.511, 11.697], [4.48, 9.313, 16.018], [8.114, 7.74, 5.26], [9.842, 0.712, 23.238], [7.51, 0.774, 18.095], [8.776, 4.239, 19.645], [7.033, 0.71, 23.288], [9.842, 4.215, 23.235], [8.702, 7.77, 19.371], [2.103, 2.461, 21.476], [4.598, 7.711, 23.239], [6.447, 1.486, 13.801], [8.734, 5.748, 17.571], [2.165, 7.75, 18.226], [0.637, 9.459, 22.864], [1.046, 2.371, 17.515], [4.811, 2.442, 19.131], [4.593, 0.717, 23.234], [6.038, 4.148, 19.441], [8.47, 0.712, 21.765], [6.502, 9.495, 17.805], [4.634, 5.96, 21.279], [1.154, 9.42, 17.769], [9.848, 7.713, 23.238], [6.016, 0.768, 19.492], [6.23, 2.441, 17.512], [4.59, 4.215, 23.239], [7.032, 4.21, 23.289], [4.628, 2.468, 21.279], [7.486, 4.143, 18.042], [5.887, 5.961, 22.865], [7.406, 7.63, 17.738], [3.221, 4.212, 21.763], [10.226, 2.573, 19.125], [10.103, 6.002, 19.07], [4.847, 5.877, 19.164], [7.353, 2.462, 21.475], [0.64, 5.961, 22.86], [2.439, 6.403, 14.371], [8.971, -0.61, 17.539], [8.722, 0.697, 19.684], [0.745, 7.702, 19.63], [9.879, 2.46, 21.281], [2.346, 4.12, 17.443], [2.133, 0.724, 17.897], [8.47, 4.212, 21.764], [5.005, 9.439, 19.233], [9.882, 9.46, 21.281], [1.783, 4.212, 23.286], [5.498, 8.048, 15.882], [10.122, 9.518, 19.16], [1.782, 0.71, 23.292], [7.039, 7.713, 23.29], [7.356, 9.46, 21.472], [5.882, 2.462, 22.862], [8.758, 2.491, 17.751], [4.048, 4.289, 16.128], [7.358, 5.963, 21.478], [5.89, 9.46, 22.863], [2.106, 9.462, 21.476], [4.632, 9.458, 21.282], [0.805, 6.505, 17.4], [9.882, 5.963, 21.278], [1.184, 4.27, 15.779], [3.225, 7.713, 21.765], [3.219, 0.712, 21.765], [3.478, 0.644, 19.528], [3.508, 4.104, 19.509], [2.109, 5.963, 21.47], [0.801, 4.355, 19.008], [0.633, 2.46, 22.865], [3.121, 2.54, 14.038], [8.474, 7.712, 21.766], [1.789, 7.71, 23.288], [3.525, 7.796, 19.708], [2.861, 4.542, 13.711], [1.391, 8.955, 11.184], [4.543, 6.23, 15.573], [0.491, 6.451, 15.248], [3.732, 9.259, 17.534], [3.236, 8.982, 15.004], [5.967, 7.608, 19.312], [0.281, 6.871, 12.344], [0.584, 8.716, 14.851], [5.681, 7.536, 11.369], [6.663, 1.171, 11.657], [3.54, 2.288, 17.482], [8.925, 9.744, 15.202], [4.908, 2.357, 15.444], [8.305, 7.752, 15.826], [7.424, 5.801, 15.059], [0.946, 2.381, 14.693], [0.74, 0.776, 19.403]]}, "notes_on_the_results": {"known_limit": "Where our DFT code holds a lanthanide's 4f shell in the core, it uses pslibrary's PAW files with an added f projector. That projector was set by agreement with VASP, so a repeat in VASP isn't wholly independent. "}, "run_times": ["melt and quench of 2 cells with the learned potential PET-MAD, 64 runs (162 atoms): 2,277 to 5,205 s each on 4 vCPUs (AMD EPYC, Intel Xeon).", "r²SCAN relaxation in our DFT code, 122 runs (162 atoms): 187 to 1,549 s each on 16 vCPUs (AMD EPYC, Intel Xeon).", "HSE06 single point in our DFT code, 3 runs (162 atoms): 560 to 1,473 s each on 16 vCPUs (AMD EPYC, Intel Xeon)."]}